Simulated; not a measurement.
{"material": "amorphous Ti₀.₆Hf₀.₄O₂ on monolayer WSe₂", "family": "amorphous insulators on monolayer channels", "design": {"channel": "WSe2", "host": "Ti", "guest": "Hf", "share": 0.4, "nitrogen": 0}, "what": "one periodic stack of amorphous Ti₀.₆Hf₀.₄O₂ and monolayer WSe₂, with two interfaces", "formula": "Hf16Ti24W12H8O84Se24", "method": "A stack is periodic, with one perfect trigonal prismatic sheet of 12 formula units between the two faces of a film of the insulator. The film was melted and quenched alone by the learned potential PET-MAD, with every mass set to 25 u, and four hydrogens on each face, which extra anions balance (two H₂O in an oxide). Restraints kept it within 21 Å, the anions apart, and each hydrogen on an anion near its face. That potential, with D3's dispersion, laid the sheet on the film and set the stack's height. Then r²SCAN+rVV10 relaxed its atoms for up to about eight steps at Γ, and r²SCAN at one other k-point lined up the sheet and the film's middle by the potentials at their atoms. The insulator's edges are medians over 6 cells of the glass alone, which PET-MAD quenched and r²SCAN relaxed. They are from PBE0 with 1/ε∞ of exact exchange, in one snapshot of PET-MAD's zero-point and 300 K vibrations. The sheet is cut from the 2H crystal, as r²SCAN+rVV10 relaxes that. Its edges are the free sheet's in HSE06, each moved as spin–orbit coupling moves r²SCAN's. The code is our DFT code, but for the crystal, the spin–orbit shifts and the glass's ε∞, which are VASP's.", "check_against_measurements": {"summary": "This method failed its check, against 20 barriers for holes by photoemission on MoS₂ and WS₂ of one or more layers. A change of insulator was 1.31 eV off (root mean square), where 0.5 was allowed and predicting no change gives 1.28. The values were 1.0 eV off, and the worst, one each of TiO₂ and ZnO, 2.5 eV. Three changes of channel on silica were 0.95 eV off, against 0.57. Six conduction edges by internal photoemission were from 0.4 eV too low to 1.4 eV too high. These figures are from before hydrogen was tethered to the anions in the melt. The channel's gap, which the barrier for electrons subtracts, is unchecked, as are the density, the permittivity and the bonds.", "properties": {}}, "caveats": ["The barriers rest on the dipoles of the film's faces, which the potential and the assumed amount of hydrogen set, and the standard errors leave that out. The potential feels no long-range field, and nothing keeps a film unpolarised. So a stack's barriers are for the film's middle, between faces whose own can differ by 2 eV. An insulator that is grown on a sheet may meet it quite differently, and its screening of the sheet's gap isn't included.", "A stack has a gap if r²SCAN gives it over 0.3 eV at its one k-point. The others are averaged in, and the mean is unsound if they are the majority.", "By our own rule, a cell is partly crystallised if its cations' strongest Bragg peak is over half a perfect crystal's. Glassy ones have 0.15 to 0.4 of it, and some lie between.", "The hybrid's gaps of these glasses can miss those of real films by about 2 eV either way. Silica's is 9.9 eV against a measured 8.9 (Afanas'ev and Stesmans, 2000).", "The quick quench leaves defects in some films, such as molecules of water, or silicon with under four anions."], "this_stack": {"electron_barrier_ev": -0.2, "hole_barrier_ev": 3.351, "r2scan_gap_at_one_k_point_ev": 1.039}, "mean_of_all_stacks": {"electron_barrier_ev": -0.011, "hole_barrier_ev": 3.162, "percent_with_a_gap": 100.0}, "partly_crystallised": false, "strongest_bragg_peak_of_the_cations": 0.305, "closest_pair_across_without_hydrogen": {"atoms": "Se–O", "angstrom": 3.11}, "hydrogens_on_no_anion": 0, "oxygens_with_two_or_more_hydrogens": 0, "quench_ps": 13.8, "structure_from_learned_potential": {"lattice_angstrom": [[11.424, 0.0, 0.0], [-5.712, 9.894, 0.0], [0.0, 0.0, 24.261]], "sites_fractional": [["W", 0.1604, 0.6638, 0.0614], ["Se", 0.824, 0.3291, 0.9934], ["Se", 0.8262, 0.3312, 0.1308], ["W", 0.3255, 0.9977, 0.0624], ["Se", 0.9917, 0.6636, 0.9934], ["Se", 0.9922, 0.6627, 0.1282], ["W", 0.1597, 0.1644, 0.0618], ["Se", 0.8243, 0.8301, 0.9937], ["Se", 0.8261, 0.831, 0.1311], ["W", 0.325, 0.497, 0.0624], ["Se", 0.9918, 0.1633, 0.9936], ["Se", 0.9925, 0.1647, 0.1293], ["W", 0.4916, 0.8312, 0.0633], ["Se", 0.1598, 0.4972, 0.9928], ["Se", 0.1582, 0.4974, 0.1305], ["W", 0.4921, 0.3309, 0.0625], ["Se", 0.1592, 0.9974, 0.9933], ["Se", 0.1577, 0.997, 0.1306], ["W", 0.6592, 0.664, 0.0629], ["Se", 0.3263, 0.3314, 0.9934], ["Se", 0.325, 0.3305, 0.131], ["W", 0.8248, 0.9965, 0.0622], ["Se", 0.4922, 0.6647, 0.9952], ["Se", 0.492, 0.6637, 0.1315], ["W", 0.658, 0.1643, 0.0629], ["Se", 0.327, 0.8318, 0.9937], ["Se", 0.3239, 0.8304, 0.1311], ["W", 0.8234, 0.4953, 0.0617], ["Se", 0.4923, 0.1643, 0.9938], ["Se", 0.4915, 0.1643, 0.1314], ["W", 0.9916, 0.8313, 0.0617], ["Se", 0.6578, 0.4975, 0.9936], ["Se", 0.6592, 0.4972, 0.1311], ["W", 0.9924, 0.3315, 0.0616], ["Se", 0.6573, 0.9973, 0.995], ["Se", 0.6598, 0.9982, 0.1315], ["O", 0.8656, 0.7326, 0.4638], ["O", 0.2287, 0.4201, 0.3632], ["O", 0.3443, 0.3148, 0.531], ["O", 0.7119, 0.8342, 0.4003], ["Ti", 0.3332, 0.5455, 0.65], ["O", 0.4965, 0.9229, 0.8212], ["O", 0.0675, 0.1933, 0.6623], ["O", 0.2992, 0.5137, 0.4681], ["Hf", 0.1267, 0.4525, 0.5113], ["Hf", 0.4813, 0.5935, 0.796], ["Ti", 0.415, 0.1209, 0.6516], ["O", 0.1819, 0.7564, 0.6267], ["Hf", 0.1009, 0.0627, 0.715], ["Ti", 0.5836, 0.8462, 0.3557], ["O", 0.8675, 0.6663, 0.5886], ["O", 0.7165, 0.9829, 0.3149], ["O", 0.1028, 0.2442, 0.4697], ["O", 0.6454, 0.2373, 0.5234], ["O", 0.6893, 0.7071, 0.6712], ["O", 0.568, 0.7262, 0.8628], ["O", 0.9872, 0.2769, 0.3678], ["O", 0.7515, 0.2258, 0.6183], ["O", 0.0382, 0.3709, 0.8224], ["O", 0.8595, 0.5304, 0.509], ["O", 0.6108, 0.018, 0.4475], ["Ti", 0.5316, 0.3641, 0.3919], ["Ti", 0.028, 0.6482, 0.5793], ["O", 0.745, 0.4663, 0.2818], ["O", 0.2998, 0.5568, 0.5678], ["O", 0.7139, 0.4596, 0.6587], ["O", 0.4527, 0.2638, 0.7003], ["Ti", 0.6188, 0.7762, 0.6213], ["Ti", 0.1442, 0.7666, 0.7041], ["O", 0.6127, 0.6676, 0.4909], ["O", 0.4304, 0.4255, 0.8346], ["O", 0.3219, 0.0763, 0.5229], ["Hf", 0.4422, 0.5205, 0.5246], ["O", 0.4618, 0.0398, 0.7046], ["Hf", 0.7454, 0.39, 0.5845], ["O", 0.0229, 0.0515, 0.5612], ["Ti", 0.3228, 0.8123, 0.4203], ["Ti", 0.649, 0.0526, 0.5979], ["O", 0.5523, 0.2355, 0.3426], ["O", 0.261, 0.7613, 0.7498], ["Hf", 0.6705, 0.9297, 0.8255], ["Ti", 0.7538, 0.3542, 0.3331], ["Hf", 0.7955, 0.5231, 0.7374], ["O", 0.9818, 0.7392, 0.251], ["Ti", 0.1875, 0.9285, 0.4797], ["O", 0.4769, 0.4866, 0.4067], ["O", 0.9493, 0.4694, 0.6023], ["O", 0.432, 0.7347, 0.6438], ["O", 0.2448, 0.6457, 0.3769], ["O", 0.8695, 0.9931, 0.4675], ["Hf", 0.1326, 0.2205, 0.3914], ["O", 0.9129, 0.2932, 0.7105], ["O", 0.9846, 0.6189, 0.7074], ["O", 0.7859, 0.9711, 0.8924], ["Hf", 0.911, 0.8871, 0.4044], ["O", 0.1784, 0.9324, 0.7334], ["O", 0.4992, 0.2495, 0.4468], ["O", 0.96, 0.8883, 0.6613], ["Ti", 0.8737, 0.1428, 0.3133], ["O", 0.2257, 0.2074, 0.7627], ["O", 0.6142, 0.4616, 0.5343], ["O", 0.728, 0.7102, 0.2807], ["O", 0.4713, 0.7621, 0.4271], ["O", 0.3125, 0.2297, 0.3702], ["O", 0.4701, 0.929, 0.357], ["Ti", 0.7553, 0.6383, 0.5228], ["O", 0.4307, 0.5459, 0.7117], ["Ti", 0.953, 0.137, 0.5147], ["O", 0.8455, 0.7064, 0.7662], ["O", 0.6941, 0.9549, 0.6424], ["O", 0.9827, 0.054, 0.3545], ["O", 0.719, 0.474, 0.3941], ["O", 0.9155, 0.2842, 0.498], ["O", 0.4612, 0.9889, 0.5994], ["O", 0.7737, 0.8138, 0.563], ["Ti", 0.0823, 0.4738, 0.374], ["O", 0.595, 0.4819, 0.7513], ["Ti", 0.4631, 0.2397, 0.5233], ["O", 0.347, 0.9962, 0.4184], ["O", 0.7503, 0.0572, 0.5335], ["O", 0.0398, 0.4943, 0.4428], ["Ti", 0.0076, 0.3226, 0.6506], ["O", 0.9272, 0.9855, 0.7542], ["Hf", 0.5332, 0.4612, 0.6692], ["O", 0.7962, 0.3925, 0.7879], ["Ti", 0.9488, 0.8687, 0.5887], ["O", 0.522, 0.5811, 0.6016], ["O", 0.7265, 0.2431, 0.4059], ["O", 0.5171, 0.2613, 0.6011], ["Hf", 0.6561, 0.8705, 0.4816], ["O", 0.1574, 0.4773, 0.6685], ["O", 0.7754, 0.1224, 0.8035], ["O", 0.9191, 0.7344, 0.3636], ["Hf", 0.3802, 0.9622, 0.7758], ["O", 0.9718, 0.1582, 0.2523], ["O", 0.1454, 0.6335, 0.5339], ["Ti", 0.8076, 0.816, 0.7298], ["O", 0.4032, 0.1231, 0.8157], ["Ti", 0.739, 0.1927, 0.4759], ["O", 0.0805, 0.844, 0.5435], ["O", 0.3398, 0.8437, 0.4947], ["O", 0.4875, 0.677, 0.3292], ["O", 0.1043, 0.9995, 0.4395], ["O", 0.1281, 0.765, 0.4348], ["O", 0.075, 0.3023, 0.5716], ["Hf", 0.4133, 0.2835, 0.7837], ["O", 0.8022, 0.2514, 0.2946], ["Hf", 0.1977, 0.2164, 0.5955], ["O", 0.5373, 0.8176, 0.5508], ["Ti", 0.8833, 0.2942, 0.7852], ["O", 0.3054, 0.5797, 0.8056], ["O", 0.332, 0.3745, 0.6378], ["Hf", 0.9256, 0.6008, 0.4284], ["O", 0.6536, 0.7928, 0.7679], ["Ti", 0.8408, 0.6482, 0.2966], ["Hf", 0.3466, 0.7819, 0.5728], ["Ti", 0.5246, 0.0915, 0.3932], ["O", 0.2375, 0.0882, 0.6402], ["Ti", 0.382, 0.5748, 0.3905], ["O", 0.9458, 0.5061, 0.3509], ["H", 0.303, 0.1408, 0.3732], ["H", 0.6349, 0.6754, 0.2922], ["H", 0.9966, 0.7066, 0.2164], ["H", 0.0043, 0.0957, 0.2474], ["H", 0.1345, 0.4389, 0.8183], ["H", 0.5238, 0.7032, 0.8981], ["H", 0.8604, 0.0623, 0.8929], ["H", 0.2828, 0.6407, 0.7862]]}, "structure_after_r2scan": {"lattice_angstrom": [[11.424, 0.0, 0.0], [-5.712, 9.894, 0.0], [0.0, 0.0, 24.261]], "sites_fractional": [["W", 0.1704, 0.6202, 0.0541], ["Se", 0.8358, 0.2864, 0.9853], ["Se", 0.8354, 0.2869, 0.1236], ["W", 0.3355, 0.9531, 0.0542], ["Se", 0.0024, 0.62, 0.9856], ["Se", 0.0025, 0.6199, 0.1221], ["W", 0.1709, 0.1203, 0.0545], ["Se", 0.8354, 0.7872, 0.9848], ["Se", 0.8355, 0.7868, 0.1233], ["W", 0.3349, 0.4525, 0.0544], ["Se", 0.0035, 0.121, 0.9868], ["Se", 0.0026, 0.1196, 0.1225], ["W", 0.5024, 0.7874, 0.0545], ["Se", 0.169, 0.4532, 0.9852], ["Se", 0.1695, 0.4539, 0.1235], ["W", 0.5026, 0.2874, 0.0543], ["Se", 0.1693, 0.9536, 0.9852], ["Se", 0.1691, 0.9529, 0.1232], ["W", 0.6703, 0.6205, 0.0542], ["Se", 0.336, 0.2868, 0.9852], ["Se", 0.3364, 0.2871, 0.1234], ["W", 0.8346, 0.9521, 0.0542], ["Se", 0.5021, 0.6197, 0.986], ["Se", 0.5027, 0.6199, 0.123], ["W", 0.6695, 0.1202, 0.0545], ["Se", 0.3363, 0.787, 0.9852], ["Se", 0.3358, 0.787, 0.1233], ["W", 0.8347, 0.4523, 0.0541], ["Se", 0.5028, 0.1203, 0.9855], ["Se", 0.5023, 0.1202, 0.1231], ["W", 0.0018, 0.7876, 0.054], ["Se", 0.6691, 0.4535, 0.9851], ["Se", 0.6693, 0.4537, 0.1233], ["W", 0.0025, 0.2882, 0.0547], ["Se", 0.6687, 0.9535, 0.9856], ["Se", 0.6691, 0.9535, 0.1235], ["O", 0.8615, 0.7422, 0.4662], ["O", 0.2091, 0.4222, 0.3683], ["O", 0.3388, 0.3335, 0.5371], ["O", 0.7019, 0.834, 0.4035], ["Ti", 0.3299, 0.5477, 0.6545], ["O", 0.5619, 0.9632, 0.8081], ["O", 0.0511, 0.2087, 0.666], ["O", 0.2642, 0.5256, 0.475], ["Hf", 0.1019, 0.4844, 0.5253], ["Hf", 0.4939, 0.6231, 0.7953], ["Ti", 0.3938, 0.1208, 0.6543], ["O", 0.2066, 0.8014, 0.6404], ["Hf", 0.0844, 0.0814, 0.7181], ["Ti", 0.5715, 0.8456, 0.3603], ["O", 0.8915, 0.6848, 0.5898], ["O", 0.7028, 0.9851, 0.3195], ["O", 0.0934, 0.2382, 0.4703], ["O", 0.6291, 0.2335, 0.527], ["O", 0.6867, 0.6936, 0.6651], ["O", 0.613, 0.7649, 0.8548], ["O", 0.969, 0.2757, 0.3742], ["O", 0.7618, 0.2308, 0.62], ["O", 0.0808, 0.4111, 0.8148], ["O", 0.8284, 0.5223, 0.5062], ["O", 0.6109, 0.0198, 0.4454], ["Ti", 0.5115, 0.3767, 0.3979], ["Ti", 0.027, 0.6554, 0.6139], ["O", 0.7352, 0.4791, 0.2863], ["O", 0.2875, 0.5739, 0.5731], ["O", 0.7221, 0.4599, 0.6573], ["O", 0.4442, 0.2666, 0.7014], ["Ti", 0.604, 0.7721, 0.6223], ["Ti", 0.161, 0.8026, 0.7164], ["O", 0.6069, 0.6653, 0.4948], ["O", 0.444, 0.4527, 0.8312], ["O", 0.3191, 0.0903, 0.5269], ["Hf", 0.4178, 0.5339, 0.5217], ["O", 0.415, 0.0215, 0.7077], ["Hf", 0.7424, 0.3909, 0.5824], ["O", 0.0041, 0.0697, 0.5675], ["Ti", 0.312, 0.8174, 0.4264], ["Ti", 0.651, 0.0576, 0.6015], ["O", 0.5344, 0.2401, 0.3483], ["O", 0.256, 0.8019, 0.7759], ["Hf", 0.74, 0.9629, 0.813], ["Ti", 0.7337, 0.3608, 0.3379], ["Hf", 0.8039, 0.5293, 0.7356], ["O", 0.9656, 0.7363, 0.245], ["Ti", 0.1804, 0.9486, 0.4787], ["O", 0.4428, 0.4843, 0.4257], ["O", 0.9508, 0.4674, 0.6007], ["O", 0.4311, 0.7408, 0.6505], ["O", 0.23, 0.648, 0.3836], ["O", 0.8623, 0.9949, 0.4705], ["Hf", 0.1196, 0.2185, 0.3919], ["O", 0.9066, 0.3355, 0.713], ["O", 0.9982, 0.6437, 0.6946], ["O", 0.8449, 0.9807, 0.88], ["Hf", 0.9018, 0.892, 0.4049], ["O", 0.1366, 0.9368, 0.7338], ["O", 0.4904, 0.2754, 0.4544], ["O", 0.9465, 0.909, 0.6614], ["Ti", 0.8592, 0.1464, 0.3166], ["O", 0.2217, 0.2145, 0.7661], ["O", 0.6179, 0.4709, 0.5523], ["O", 0.7166, 0.7244, 0.2796], ["O", 0.4625, 0.762, 0.432], ["O", 0.3102, 0.2523, 0.3664], ["O", 0.4537, 0.9253, 0.3608], ["Ti", 0.7498, 0.6413, 0.5262], ["O", 0.4373, 0.5469, 0.7144], ["Ti", 0.9467, 0.1501, 0.5143], ["O", 0.8516, 0.714, 0.7588], ["O", 0.6916, 0.9521, 0.6441], ["O", 0.9642, 0.0568, 0.3548], ["O", 0.6986, 0.4843, 0.3965], ["O", 0.9015, 0.2916, 0.5016], ["O", 0.4669, 0.9985, 0.6034], ["O", 0.7673, 0.8132, 0.5636], ["Ti", 0.0644, 0.4719, 0.3834], ["O", 0.6074, 0.4779, 0.7473], ["Ti", 0.4555, 0.2535, 0.5298], ["O", 0.3505, 0.0099, 0.4259], ["O", 0.7372, 0.0568, 0.5347], ["O", 0.0264, 0.5113, 0.4511], ["Ti", 0.9927, 0.3359, 0.6528], ["O", 0.9023, 0.992, 0.7562], ["Hf", 0.5373, 0.463, 0.6652], ["O", 0.8301, 0.4379, 0.7972], ["Ti", 0.9449, 0.8875, 0.5874], ["O", 0.4965, 0.579, 0.6027], ["O", 0.7081, 0.2536, 0.4119], ["O", 0.5105, 0.2634, 0.6067], ["Hf", 0.6512, 0.8721, 0.4842], ["O", 0.1529, 0.4894, 0.6691], ["O", 0.8214, 0.165, 0.8097], ["O", 0.9071, 0.7388, 0.363], ["Hf", 0.4182, 0.9898, 0.7871], ["O", 0.9591, 0.1833, 0.2554], ["O", 0.1349, 0.6672, 0.5537], ["Ti", 0.8049, 0.8151, 0.7202], ["O", 0.4296, 0.1546, 0.8176], ["Ti", 0.7246, 0.1932, 0.4783], ["O", 0.0791, 0.8937, 0.5409], ["O", 0.3368, 0.8431, 0.4995], ["O", 0.4726, 0.6731, 0.3355], ["O", 0.1015, 0.0171, 0.4335], ["O", 0.1227, 0.7808, 0.4389], ["O", 0.0703, 0.3189, 0.5726], ["Hf", 0.4158, 0.3019, 0.7834], ["O", 0.7746, 0.2489, 0.304], ["Hf", 0.1862, 0.2322, 0.5973], ["O", 0.5284, 0.8111, 0.5538], ["Ti", 0.9131, 0.3357, 0.7904], ["O", 0.3262, 0.6224, 0.8083], ["O", 0.3213, 0.376, 0.6442], ["Hf", 0.9094, 0.606, 0.4306], ["O", 0.6552, 0.7975, 0.7562], ["Ti", 0.8299, 0.6609, 0.2939], ["Hf", 0.3425, 0.794, 0.5799], ["Ti", 0.5162, 0.0929, 0.3935], ["O", 0.2216, 0.1014, 0.6434], ["Ti", 0.3597, 0.5787, 0.3953], ["O", 0.9298, 0.5026, 0.3581], ["H", 0.3111, 0.1742, 0.3517], ["H", 0.6208, 0.6804, 0.2881], ["H", 0.9858, 0.6973, 0.2135], ["H", 0.9651, 0.1303, 0.2256], ["H", 0.1757, 0.486, 0.8157], ["H", 0.6014, 0.7552, 0.8943], ["H", 0.9244, 0.0677, 0.8849], ["H", 0.2972, 0.6868, 0.798]]}, "definitions": "The barrier for holes is the channel's valence edge less the insulator's, and that for electrons is the insulator's conduction edge less the channel's. By our own rule, the glass's valence edge passes over one filled level for every 20 anions, which in oxides usually puts it 0.2 to 0.7 eV under the highest, and with nitrogen can put it further. Its conduction edge passes over up to as many empty levels that are spread over fewer than ten atoms.", "run_times": ["r²SCAN and HSE06 on the channel in our DFT code, 2 runs (3 to 12 atoms): 24 to 45 s each on 16 vCPUs (AMD EPYC, Intel Xeon).", "melt, quench and vibrations of the glass with PET-MAD, 6 runs (105 atoms): 894 to 1,101 s each on 4 vCPUs (Intel Xeon).", "r²SCAN relaxation of the glass in our DFT code, 6 runs (105 atoms): 194 to 494 s each on 16 vCPUs (AMD EPYC).", "levels of the glass in our DFT code, once with HSE06 and twice with dielectric-dependent PBE0, 6 runs (105 atoms): 345 to 821 s each on 16 vCPUs (AMD EPYC, Intel Xeon).", "melt and quench of the film with PET-MAD, 16 runs (132 atoms): 2,167 to 2,782 s each on 4 vCPUs (AMD EPYC).", "relaxation of the sheet on the film with PET-MAD and D3, 16 runs (168 atoms): 325 to 737 s each on 4 vCPUs (AMD EPYC, Intel Xeon).", "r²SCAN+rVV10 relaxation of the stack in our DFT code, 16 runs (168 atoms): 107 to 567 s each on 16 vCPUs (AMD EPYC, Intel Xeon)."]}